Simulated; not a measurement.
{"formula": "MoTeSe", "space_group": "P-6m2", "property": "refractive index and optical absorption", "method": {"name": "r²SCAN+rVV10 by independent particles, moved to HSE06's gap, without excitons, local fields, phonons or spin–orbit coupling", "program": "dft", "known_error": "In our tests on 54 crystals with direct gaps over 1.2 eV, it missed the refractive index measured below the gap by 3% on average, while Abbe numbers were about a quarter too high, and absorption near the edge was often only half the measured."}, "notes": ["Local fields would lower the index and the absorption most for light polarised perpendicular to its layers. In our tests on four layered semiconductors, that index less the one within the layers was 0.2 to 0.6 too high, so a large birefringence may be half the real one, and a small one many times too small or of the wrong sign. If p, d or f levels of Te form a band edge, spin–orbit coupling mixes them, which can brighten a weak or forbidden transition, though not one that parity forbids, and can shrink the spread between polarisations.", "The remaining notes are on the crystal's structure and ground state.", "Without spin–orbit coupling, a narrow gap in r²SCAN+rVV10 of a compound of Sb, Te, Hg or Tl can be too wide as well as too narrow.", "With spin–orbit coupling a gap in r²SCAN+rVV10 is usually too narrow, so it needn't be nearer the real one than the gap without."], "caution": "Some of these results are doubtful; see the notes after them.", "structure": {"cell": {"a": 3.418, "c": 13.646}, "sites": [["Mo", "1a", 0, 0, 0], ["Mo", "1d", "1/3", "2/3", 0.5], ["Te", "2g", 0, 0, 0.365], ["Se", "2h", "1/3", "2/3", 0.1188]], "relaxed_in": "r²SCAN+rVV10", "starting_structure": "a calculated one from the Alexandria database"}, "values": {"refractive_index_at_long_wavelengths": 3.85, "electronic_permittivity": 14.8, "refractive_index_at_589_nm": 4.43, "refractive_index_at_589_nm_by_polarisation": {"across c": 4.68, "along c": 3.93}, "birefringence_at_long_wavelengths": 0.818, "birefringence_at_589_nm": 0.75, "abbe_number": null, "onset_of_direct_absorption_at_1_per_μm_eV": 1.49, "onset_above_band_gap_eV": 0.7, "onset_of_direct_absorption_at_10_per_μm_eV": 1.58, "direct_absorption_at_589_nm_per_μm": 19, "efficiency_of_an_ideal_solar_cell_0.5_μm_thick_by_direct_absorption_percent": 15.0}, "ground_state": {"method": "r²SCAN+rVV10", "program": "dft", "energy_above_hull_meV_per_atom": 31, "magnetic_order": "none"}, "notes_on_the_results": {"notes": ["Every transition is moved up by 0.26 eV, which makes the least direct gap 0.79 eV, as in HSE06. That is also its band gap.", "The transition across r²SCAN+rVV10's least direct gap, at K, is weak: its Kane energy 2|p|²/m is 0.02 eV, as a mean over polarisations (0.04 across c and 0.00 along c). The first transition at that point whose mean Kane energy is 1 eV or more lies 0.73 eV higher.", "Direct absorption that is under 1 per μm, but can still matter in a thick piece, begins at the least direct gap of 0.79 eV.", "Some polarisation reaches 1 per μm at 1.49 eV, and at 1.75 eV all of them do, a spread of 0.26 eV. By axis, it is first reached at 1.49 eV across c and 1.75 eV along c.", "Up to 8 eV, the mean ε₂, smoothed by 0.1 eV, has peaks of 18 at 2.6 eV and 17 at 4.8 eV.", "Light of 589 nm lies above the direct gap, so the index there is the real part of a complex one, which we haven't tested and which can change fast with the wavelength. The mean index doesn't rise from 656 nm to 486, where it is 4.79 and 4.72, so it has no Abbe number.", "Sunlight (AM1.5G) offers 54.8 mA/cm² above the band gap of 0.79 eV, of which a film 500 nm thick on a mirror, with no reflection at its front, absorbs 32.8. With only the radiative loss of a perfect absorber with that gap, a film's efficiency would be 15.0%.", "Spin–orbit coupling, which is left out, narrows the least direct gap by 0.19 eV, and may move the onsets by as much.", "The onsets share the error of HSE06's gap. In our tests on 27 semiconductors to which it gave under 1 eV, HSE06 missed the measured gap by 0.2 eV on average."]}, "run_times": {"this_property": ["HSE06 single point with band energies (6 atoms, 128 k-points, bands at 3 k-points): 23 s on 16 vCPUs (AMD EPYC).", "HSE06 single point (6 atoms, 128 k-points): 14 s on 16 vCPUs (AMD EPYC).", "r²SCAN+rVV10 single point with independent-particle optics (6 atoms, 300 k-points, 83 bands, k·p interpolation between the k-points): 38 s on 4 vCPUs (AMD EPYC).", "r²SCAN+rVV10 single point with independent-particle optics (6 atoms, 300 k-points, 1 k-point for the optics, 20 empty bands): 19 s on 4 vCPUs (AMD EPYC).", "Together these used 14 vCPU-minutes."]}}